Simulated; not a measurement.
{"material": "amorphous In₃₂Sn₂₈Zn₂₀Zr₂₀ oxide", "nominal_atomic_percent": {"In": 12.12, "O": 62.12, "Sn": 10.61, "Zn": 7.58, "Zr": 7.58}, "how_its_cells_were_made": "The learned potential PET-MAD-S 1.6 cooled 6 melts of about 100 atoms (starting temperature 3700 to 4200 K) at 81 to 92 K/ps, with its pressure corrected to DFT's, to 45% of their starting temperature, and then to 300 K in a few ps. VASP, in r²SCAN+rVV10 without spin, then relaxed each glass's atoms and volume at 0 K. Springs kept the hot anions from pairing. So fast a quench leaves more disorder than a real glass has, and the composition may really crystallise or unmix.", "cell": "Number 1 of 6. One cell's values scatter about the glass's.", "atoms_in_the_cell": {"In": 12, "O": 64, "Sn": 11, "Zn": 8, "Zr": 8}, "structure": {"method": "A learned potential's quench, last relaxed in r²SCAN+rVV10 by our DFT code.", "cubic_cell_side_angstrom": 10.903, "positions_angstrom": {"In": [[5.07, 3.04, 2.0], [8.05, 5.8, 8.63], [2.2, 1.02, 7.21], [1.32, 8.24, 2.06], [9.58, 10.43, 1.97], [10.33, 9.4, 7.85], [3.9, 5.9, 4.94], [1.27, 10.52, 4.35], [5.13, 0.64, 9.63], [2.45, 3.11, 4.15], [7.78, 1.47, 6.98], [4.66, 10.4, 6.59]], "O": [[0.2, 9.07, 5.94], [3.55, 10.77, 8.46], [4.97, 1.05, 0.95], [3.2, 7.28, 1.52], [7.09, 3.27, 1.32], [9.8, 1.07, 0.5], [9.92, 1.48, 3.37], [4.25, 1.66, 6.38], [7.26, 1.1, 4.92], [9.83, 1.2, 6.61], [1.18, 8.5, 8.57], [8.93, 6.83, 1.61], [7.93, 8.65, 3.69], [2.83, 7.61, 4.49], [1.93, 5.07, 10.61], [6.45, 7.1, 8.85], [2.7, 9.69, 2.92], [4.05, 4.16, 0.6], [0.82, 6.22, 2.32], [8.8, 4.83, 10.29], [5.45, 8.55, 7.11], [0.29, 2.91, 10.28], [5.49, 7.03, 3.85], [6.41, 0.06, 7.72], [5.41, 5.53, 6.41], [1.36, 1.5, 5.25], [1.25, 0.79, 2.47], [5.93, 9.55, 10.09], [0.1, 9.25, 0.71], [5.93, 6.68, 0.74], [6.54, 3.19, 6.65], [0.62, 4.0, 4.98], [4.38, 2.51, 9.17], [0.16, 6.75, 10.44], [8.79, 2.58, 8.66], [0.57, 5.37, 8.13], [3.68, 4.73, 3.23], [1.62, 3.59, 2.18], [2.03, 2.92, 7.99], [8.23, 9.22, 0.84], [6.42, 4.31, 9.17], [10.66, 9.32, 3.43], [8.3, 5.7, 6.64], [8.7, 3.44, 4.83], [7.06, 1.25, 10.21], [3.73, 7.5, 9.6], [5.16, 10.16, 4.54], [7.79, 5.64, 3.53], [5.56, 9.0, 2.0], [3.22, 9.77, 0.26], [2.27, 1.65, 0.24], [3.89, 5.06, 8.71], [3.84, 1.76, 3.27], [7.66, 0.52, 2.38], [8.48, 8.93, 6.6], [2.61, 10.14, 5.98], [2.84, 6.81, 7.08], [9.7, 3.73, 2.2], [6.19, 3.28, 3.8], [10.23, 6.57, 4.6], [8.89, 7.86, 9.05], [0.74, 0.24, 8.65], [8.93, 10.53, 8.87], [3.23, 4.12, 5.89]], "Sn": [[7.62, 3.15, 10.27], [7.02, 7.24, 2.43], [9.85, 5.57, 2.95], [2.57, 5.32, 1.64], [10.09, 1.26, 9.4], [9.48, 8.33, 4.94], [4.68, 8.29, 0.27], [4.71, 6.85, 7.88], [4.31, 8.64, 3.59], [9.58, 7.95, 0.04], [10.38, 2.38, 5.16]], "Zn": [[7.04, 10.34, 3.99], [5.34, 1.71, 4.74], [5.26, 5.25, 10.41], [10.69, 4.79, 9.98], [2.16, 9.87, 9.53], [6.91, 10.74, 0.7], [1.99, 8.29, 6.25], [1.41, 4.42, 6.75]], "Zr": [[3.14, 0.46, 1.59], [7.21, 4.78, 5.38], [4.69, 3.52, 7.41], [7.18, 9.06, 8.31], [0.27, 2.29, 1.52], [2.58, 3.23, 9.92], [1.77, 6.61, 9.09], [8.0, 2.46, 3.05]]}}, "density": {"method": "The volume that VASP's r²SCAN+rVV10 gave after the learned potential's quench.", "known_error": "It was 4% from the measured density (root mean square) in 45 oxide glasses and dense films.", "g_per_cm3": 6.36}, "thermal_conductivity": {"method": "Calculated by the harmonic theory of Allen and Feldman, in r²SCAN+rVV10 without spin, by our plane-wave PAW DFT code. That relaxed the cell's atoms again at its volume, to 0.003 eV/Å, and found its force constants by perturbation theory, at 500 eV and Γ. They were interpolated to 4×4×4 wavevectors, with the long-ranged forces of the Born charges. A mode's diffusivity sums its couplings to the others by the heat flux, and we gave that sum's delta function a Gaussian's standard deviation of 1 meV, which is four spacings of the lower half of the modes. The modes have Bose–Einstein statistics, and the structure is frozen at every temperature. Anharmonicity, the long free paths of sound waves, any electrons' heat and a film's interfaces are left out.", "known_error": "It usually reads low, and it failed its check on films. For about 55 bulk oxide glasses at room temperature, it gave a median 0.8 of the measured value, and 0.65 to 1.1 for eight in ten. About a quarter of those were measured as diffusivities, which we multiplied by our own heat capacities. For 19 oxide and nitride films the median was 0.8 too, but that range was 0.5 to 1.6, and it predicted the changes between one laboratory's films no better than assuming none. In–Zn and In–Ga–Zn oxides read 0.45 to 0.75, and no oxide of Hf or Zr could be checked. Other temperatures are nearly unchecked, and the cold values can be much lower still, as Si₃N₄'s was at 100 K.", "at_300_k_w_per_m_k": 0.88, "along_x_y_and_z_at_300_k_w_per_m_k": [0.92, 0.836, 0.884], "by_temperature_w_per_m_k": {"100 K": 0.476, "150 K": 0.637, "200 K": 0.749, "250 K": 0.826, "300 K": 0.88, "400 K": 0.945, "500 K": 0.98, "600 K": 1.0}}, "dielectric_response": {"method": "Perturbation theory in r²SCAN+rVV10 by our DFT code, on a shifted 2×2×2 mesh, with the ions' part from the harmonic modes at Γ. One soft mode can dominate that part in a cell.", "known_error": "These weren't themselves checked against measurements. In 356 oxide cells both constants were a median 2% above those of a method in VASP, whose static constant erred by about 25% against measured oxides. That one was 1.6 to 1.8 times too high for five of nine films with much La or Zr, and only 0.4 to 0.6 of the four highest measured constants, those of Nb₂O₅, SrTa₂O₆, LaLuO₃ and a bismuth borate.", "electronic_dielectric_constant": 4.39, "static_dielectric_constant": 17.3, "mean_born_charges_e": {"In": 3.34, "O": -2.23, "Sn": 4.05, "Zn": 2.21, "Zr": 5.01}}, "run_times": ["r²SCAN+rVV10 relaxation, perturbation theory with a field and Allen–Feldman sums in our DFT code (103 atoms): 687 s on 16 vCPUs (AMD EPYC)."]}